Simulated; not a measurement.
{"formula": "LaAlH6", "space_group": "R-3m", "property": "band gap", "method": {"name": "HSE06, without phonons or spin–orbit coupling, but for the values that name the coupling", "program": "dft", "known_error": "In our tests on 150 semiconductors to which it gave 1 to 4 eV, HSE06 missed the measured gap by 0.3 eV on average, and was up to about 1 eV too narrow in ionic ones."}, "notes": ["HSE06's band edges were sought on its k-mesh, at points where the ground state's bands lie at or near their edges, and where its own levels pointed to a narrower gap. So a place that symmetry doesn't fix is usually taken from those bands, and is only rough.", "Coordinates of k are in the reciprocal axes of the conventional cell."], "values": {"band_gap_eV": 3.36, "gap_type": "indirect", "valence_top_at": "zone-boundary point k = (0.5, 0, 0.5)", "conduction_bottom_at": "Γ", "least_direct_gap_eV": 4.03, "least_direct_gap_at": "near k = (0.37, 0.37, 0)", "band_gap_with_spin_orbit_eV": 3.36}, "structure": {"cell": {"a": 6.522, "c": 6.298}, "sites": [["La", "3a", 0, 0, 0], ["Al", "3b", 0, 0, 0.5], ["H", "18h", 0.1175, 0.8825, 0.6741]], "relaxed_in": "r²SCAN", "starting_structure": "a calculated one from the Materials Project"}, "ground_state": {"method": "r²SCAN", "program": "dft", "energy_above_hull_meV_per_atom": 0, "band_gap_eV": 2.95, "magnetic_order": "none"}, "notes_on_the_results": {"notes": ["Spin–orbit coupling doesn't change the gap in r²SCAN on this structure, and so is taken not to change HSE06's."]}, "run_times": {"this_property": ["HSE06 single point with band energies (8 atoms, 128 k-points, bands at 4 k-points): 8 s on 16 vCPUs (AMD EPYC).", "r²SCAN+SOC single point with band energies (8 atoms, 128 k-points, with a search for the band edges over many further k-points): 5 s on 16 vCPUs (AMD EPYC).", "Together these used 3.5 vCPU-minutes.", "Of these, the runs added for a study of the band edges with spin–orbit coupling (methods run: r²SCAN+SOC) used 80 vCPU-seconds.", "A calculation may also rest on runs that weren't added for it."]}}